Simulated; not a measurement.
{"formula": "SmBi", "space_group": "Fm-3m", "property": "Seebeck coefficient against doping and temperature", "of": {"carriers": "electrons"}, "method": {"name": "Boltzmann equation at a constant relaxation time, on HSE06's bands without spin–orbit coupling, as our own script fitted them to its levels and r²SCAN's", "program": "Our DFT code and BoltzTraP2 26.3.1", "known_error": "In our tests on five undoped semimetals at 300 K, it had the wrong sign in two, and missed the measured coefficients by 8 to 79 μV/K, while it gave another, Fe₂VAl, a false gap of about 1 eV. In later tests with our DFT code on ScAs and WSi₂, whose bands overlap by over 1 eV, it had the right signs, and missed their small coefficients by up to 7 μV/K. Our only test on a doped crystal whose bands overlap by over 0.1 eV in r²SCAN was Cu₃SbSe₄, which is really a semiconductor, and there it missed measured coefficients by up to 370 μV/K. Those tests were with spin–orbit coupling."}, "notes": ["Each mass is that of one parabolic band with as many electrons and the same conductivity or Seebeck coefficient. Those are of the electrons alone, and count the undoped crystal's own among them.", "While one sign of carrier conducts, the coefficient depends on how the relaxation time changes with energy, and not on its length. The second set of values has scattering in proportion to the density of states, which in doped crystals missed measurements by more, nearly always falling short, and sometimes had the wrong sign. Among undoped semimetals it had the measured sign in CoSi, NbP, NbAs, TaAs and ScAs, but on r²SCAN's bands not in Fe₂VAl.", "Doping only moves the Fermi level in the static crystal's bands, which is crude at 10²¹ per cm³. Phonon drag and polarons are left out, and whether the crystal can be so doped or so heated isn't calculated.", "The remaining notes are on the crystal's structure and ground state.", "Sm is calculated as trivalent, with its 4f electrons held in the core, so their moment and levels are left out. Its PAW file is pslibrary's, regenerated with an added f projector that was set by agreement with VASP.", "The ground state's values with spin–orbit coupling are our DFT code's without it, plus the changes that VASP finds in r²SCAN, since our DFT code can't add it with our PAW files that hold 4f electrons in the core."], "caution": "Some of these results are doubtful; see the notes after them.", "structure": {"cell": {"a": 6.387}, "sites": [["Sm", "4a", 0, 0, 0], ["Bi", "4b", 0.5, 0.5, 0.5]], "relaxed_in": "r²SCAN+rVV10", "starting_structure": "a measured one from the Crystallography Open Database"}, "values": {"net_doping_per_cm3": [1e+18, 1e+19, 1e+20, 1e+21], "seebeck_coefficient_microvolt_per_K": {"300 K": [-4, -4, -5, -8], "600 K": [-8, -8, -9, -16], "900 K": [-12, -12, -13, -24]}, "seebeck_coefficient_with_scattering_by_density_of_states_microvolt_per_K": {"300 K": [0, 0, 0, 0], "600 K": [0, 0, 0, 0], "900 K": [0, 0, 0, -1]}, "conductivity_over_relaxation_time_1e18_per_ohm_m_s": {"300 K": [120, 120, 120, 150], "600 K": [120, 120, 120, 150], "900 K": [120, 120, 120, 150]}, "undoped_seebeck_coefficient_microvolt_per_K": {"300 K": -4, "600 K": -8, "900 K": -12}, "undoped_seebeck_coefficient_with_scattering_by_density_of_states_microvolt_per_K": {"300 K": 0, "600 K": 0, "900 K": 0}, "undoped_conductivity_over_relaxation_time_1e18_per_ohm_m_s": {"300 K": 120, "600 K": 120, "900 K": 120}, "undoped_carriers_of_each_sign_per_cm3": {"300 K": 4e+20, "600 K": 4.1e+20, "900 K": 4.3e+20}, "fermi_level_above_the_conduction_band_bottom_eV": {"300 K": [0.42, 0.42, 0.45, 0.69], "600 K": [0.41, 0.42, 0.44, 0.68], "900 K": [0.41, 0.41, 0.44, 0.68]}, "conductivity_mass_in_electron_masses": {"300 K": [0.19, 0.19, 0.2, 0.26], "600 K": [0.19, 0.19, 0.2, 0.26], "900 K": [0.2, 0.2, 0.21, 0.27]}, "seebeck_mass_in_electron_masses": {"300 K": [0.44, 0.44, 0.45, 0.56], "600 K": [0.45, 0.45, 0.46, 0.56], "900 K": [0.47, 0.47, 0.48, 0.57]}, "highest_power_factor_over_relaxation_time_1e10_W_per_m_K2_s": {"300 K": 0.98, "600 K": 3.8, "900 K": 8.4}, "doping_at_that_power_factor_per_cm3": {"300 K": 1e+21, "600 K": 1e+21, "900 K": 1e+21}, "seebeck_coefficient_at_that_power_factor_microvolt_per_K": {"300 K": -8, "600 K": -16, "900 K": -24}, "overlap_of_these_bands_eV": 1.1}, "ground_state": {"method": "r²SCAN+rVV10", "program": "our DFT code", "energy_above_hull_meV_per_atom": 0, "magnetic_order_without_4f_moments": "none"}, "notes_on_the_results": {"notes": ["The bands are r²SCAN's, corrected by a fit to HSE06's own levels at 78 k-points. Near the edges the fit misses a point that is left out of it by about 1 meV, on average.", "The bands have an overlap of 1.10 eV, against an overlap of 1.06 eV in r²SCAN. A narrow gap or an overlap can change much with the method, and these results with it. The 4f electrons of Sm are held in the core. That leaves out their moments, which would scatter the carriers, and their levels, which may lie in the gap and trap them.", "Within 0.3 eV of their bottom, the conduction bands have minima at X (3 valleys). Valleys with a barrier of under 15 meV between them count as one.", "These bands leave out spin–orbit coupling, which our DFT code can't give with the PAW files that we made to hold 4f in the core. It would change the coefficient wherever it splits or moves a band's edge. In VASP's r²SCAN, the bands have an overlap of 1.16 eV with it, and an overlap of 1.04 eV without.", "BoltzTraP2 interpolated the bands from 527 k-points that symmetry leaves distinct, and misses further points in and around the overlap by about 3 meV.", "If the real crystal has a gap, even HSE06 may leave it too narrow or closed, since the structure was relaxed without one, which can move the bonds that set it.", "The undoped crystal's own electrons and holes change the coefficient by 10 μV/K or more up to 10²⁰ per cm³ at 300 K, up to 10²¹ at 600 K and up to 10²¹ at 900 K, and the second set's often at heavier doping and lower temperature too. Those values hang on the overlap, and on giving electrons and holes the same relaxation time.", "The undoped values hang on the overlap, and the coefficient above all on the assumption that electrons and holes have the same relaxation time.", "The highest power factor is sought among the dopings of 10¹⁷ to 10²¹ per cm³ that give the coefficient the carriers' own sign, and leave the Fermi level within 0.5 eV of the overlap. At 300, 600 and 900 K it is still rising at one of those limits. At 300, 600 and 900 K its coefficient is under 100 μV/K in size, so the carriers' own conduction of heat would leave a poor thermoelectric."]}, "run_times": {"this_property": ["Our DFT code, r²SCAN single point, 2 runs (2 atoms): 6 s (5×5×5 k-mesh) and 11 s (15×15×15 k-mesh) on 4 vCPUs (Intel Xeon).", "Our DFT code, r²SCAN single point with band energies, 8 runs (2 atoms, 9×9×9 k-mesh): from 7 s (bands at 29 k-points) to 13 s (bands at 238 k-points) on 4 vCPUs (Intel Xeon), summing to 71 s.", "Gaussian-process model of a hybrid's correction to the bands, 4 runs: 2 to 3 s each on 4 vCPUs (AMD EPYC), summing to 9 s.", "Our DFT code, HSE06 single point with band energies, 3 runs (2 atoms, 5×5×5 k-mesh, light settings): from 37 s to 83 s (both of those: bands at 20 k-points) on 16 vCPUs (Intel Xeon), summing to 3.1 min.", "BoltzTraP2, band interpolation and Boltzmann transport (2 atoms, 6 bands, 527 irreducible k-points): 32 s on 4 vCPUs (AMD EPYC).", "BoltzTraP2, band interpolation and search for valleys (2 atoms, 6 bands, 527 irreducible k-points): 22 s on 4 vCPUs (AMD EPYC).", "Together these used 60 vCPU-minutes."]}}